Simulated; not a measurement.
{"formula": "NiBi2", "space_group": "P-3m1", "property": "one free layer's structure and bands, and the energy to peel it off the crystal", "method": {"name": "r²SCAN+rVV10", "program": "dft", "known_error": "In our tests its exfoliation energies lay within the wide scatter of measurements for three crystals and 35% under the one measurement for a fourth, and of gapless layers only graphene has been compared, whose work function it put 0.3 eV too low."}, "notes": ["The layer's values leave out spin–orbit coupling.", "The layer was relaxed with about 14 Å of vacuum between its images, keeping its symmetry, and wasn't tested for distortions or unstable vibrations. Its cell is converged to about 0.3% by its stress, with any steps made between relaxations in fixed cells.", "The space group and the ground state are the bulk crystal's, as are the sizes of the errors in the later notes, though their warnings about the method hold for the layer too."], "caution": "Some of these results are doubtful; see the notes after them.", "structure": {"free_layer": {"layer_group_in_its_standard_setting": "p-3m1", "cell": {"a": 4.005, "b": 4.005, "gamma": 120.0}, "columns": ["element", "x", "y", "height_Å"], "atoms": [["Ni", 0.0, 0.0, 0.0], ["Bi", 0.3333, 0.6667, -1.222], ["Bi", 0.6667, 0.3333, 1.222]], "relaxed_in": "r²SCAN+rVV10"}, "bulk_crystal": {"cell": {"a": 3.967, "c": 5.376}, "sites": [["Ni", "1a", 0, 0, 0], ["Bi", "2d", "1/3", "2/3", 0.2388]], "relaxed_in": "r²SCAN+rVV10", "starting_structure": "a calculated one from the Alexandria database"}}, "values": {"exfoliation_energy_meV_per_Å2": 46.5, "exfoliation_energy_meV_per_atom": 211, "layer_band_gap_eV": 0.0, "layer_states_at_fermi_level_per_eV_per_atom": 0.76, "layer_work_function_eV": 4.04, "layer_magnetic_order": "none", "layer_thickness_between_outermost_nuclei_Å": 2.44, "layer_strain_when_freed_percent": 1.0, "layer_spacing_in_the_crystal_Å": 5.38, "shortest_contact_between_layers_Å": 3.62}, "ground_state": {"method": "r²SCAN+rVV10", "program": "dft", "energy_above_hull_meV_per_atom": 30, "magnetic_order": "none"}, "notes_on_the_results": {"notes": ["The shortest contact between the crystal's layers is Bi–Bi, which may be partly a chemical bond, unlike those in the van der Waals crystals of our tests.", "The remaining notes are on the crystal's structure and ground state.", "The crystal lies 30 meV per atom above another structure of this formula, one built by analogy with a form of NiSb₂, in space group Pnnm.", "Another structure of this formula, a measured one (COD 4003075) in space group C2/m, lies 26 meV per atom below the crystal."]}, "run_times": {"this_property": ["r²SCAN+rVV10 single point, 7 runs (3 atoms): from 7 s (196 k-points, cell with vacuum) to 34 s (2,548 k-points) on 4 vCPUs (Intel Xeon), summing to 1.9 min.", "r²SCAN+rVV10 single point (3 atoms, 2,548 k-points): 16 s on 16 vCPUs (Intel Xeon).", "r²SCAN+rVV10 relaxation in a fixed cell, 4 runs (3 atoms, 196 k-points, cell with vacuum): from 9 s (5 steps) to 17 s (4 steps) on 4 vCPUs, summing to 50 s.", "r²SCAN+rVV10 single point with band energies (3 atoms, 196 k-points, bands at 115 k-points, cell with vacuum): 24 s on 4 vCPUs (Intel Xeon).", "Together these used 17 vCPU-minutes."]}}